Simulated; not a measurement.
{"formula": "Zr4Zn2S", "space_group": "C2/m", "property": "Bader charges", "method": {"name": "r²SCAN, with Bader's analysis of the density", "program": "our DFT code", "known_error": "In our tests on over 100 crystals, our DFT code's and VASP's mean charges of an element differed by 0.01 e in the median, and by about 0.3 e at most, in perchlorates, where our DFT code's match a calculation with all the electrons."}, "notes": ["A Bader charge is not an oxidation state: in a salt it's usually smaller, and in an alloy it also counts how the atoms share the space.", "Our own script averages the atoms' charges, and gives any maximum of the density on a bond between two like atoms of a non-metal or metalloid to those atoms.", "Electrons between the atoms, as in an electride, count as an atom's unless the density has a maximum there."], "structure": {"cell": {"a": 10.921, "b": 3.77, "c": 7.939, "beta": 123.76}, "sites": [["Zr", "4i", 0.0923, 0, 0.3717], ["Zr", "4i", 0.323, 0, 0.9152], ["Zn", "4i", 0.376, 0, 0.339], ["S", "2a", 0, 0, 0]], "relaxed_in": "r²SCAN", "starting_structure": "a calculated one from the Alexandria database"}, "values": {"mean_charges_e": {"Zr": 1.19, "Zn": -1.47, "S": -1.84}, "mean_basin_volumes_Å3": {"Zr": 17.6, "Zn": 22.3, "S": 20.9}}, "ground_state": {"method": "r²SCAN", "program": "our DFT code", "energy_above_hull_meV_per_atom": 33, "magnetic_order": "none"}, "run_times": {"this_property": ["Our DFT code, r²SCAN single point with Bader charges (7 atoms, 756 k-points): 14 s on 16 vCPUs (AMD EPYC)."]}}